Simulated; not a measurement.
{"formula": "Cs2CoCrS4", "space_group": "Fddd", "property": "magnetic ordering temperature, exchange couplings and magnons", "method": {"name": "r²SCAN linear response, with a classical Monte Carlo", "program": "The DFT code and UppASD 6.0.2"}, "notes": ["These values belong to the calculated collinear order, which may well not be the real one, and another order would have others.", "The spins are turned slightly, with all the electrons free to relax, and the energy is mapped on E = −Σ J e·e over pairs of unit vectors, so a positive J favours parallel spins.", "The Curie–Weiss temperature is much rougher than an ordering temperature, and can have the wrong sign where couplings compete.", "A coupling's neighbours are the number of such pairs that an atom of its first site has, on average.", "The remaining notes are on the crystal's structure and ground state.", "r²SCAN's large moments can open a gap in a chalcogenide or pnictide of Fe, Co or Ni that is really a metal, as FeSe is, though a real gap may also be over twice as wide.", "r²SCAN+rVV10 can choose the wrong magnetic order, or give one to a crystal that really has none."], "caution": "Some of these results are doubtful; see the notes after them.", "structure": {"origin_choice": 2, "cell": {"a": 5.398, "b": 13.775, "c": 24.347}, "sites": [["Cs", "16g", 0.125, 0.125, 0.4479], ["Co", "8a", 0.125, 0.125, 0.125], ["Cr", "8b", 0.125, 0.125, 0.625], ["S", "32h", 0.1171, 0.287, 0.9263]], "relaxed_in": "r²SCAN+rVV10", "starting_structure": "a calculated one from the Alexandria database"}, "values": {"curie_temperature_K": null, "mean_field_temperature_K": 960, "curie_weiss_temperature_K": -1060, "model_keeps_the_order": true, "magnon_bandwidth_meV": 273, "mean_spins_with_what_they_induce_μB": {"Co": 2.6, "Cr": 1.6}, "chief_couplings": [{"pair": "Co–Cr", "distance_Å": 2.7, "neighbours": 2, "spins": "opposed", "J_meV": -136.5}, {"pair": "Co–Cr", "distance_Å": 6.89, "neighbours": 2, "spins": "opposed", "J_meV": -0.45}, {"pair": "Co–Cr", "distance_Å": 7.12, "neighbours": 4, "spins": "opposed", "J_meV": 0.15}, {"pair": "Co–Co", "distance_Å": 5.4, "neighbours": 2, "spins": "parallel", "J_meV": -14.0}, {"pair": "Cr–Cr", "distance_Å": 5.4, "neighbours": 2, "spins": "parallel", "J_meV": -14.4}]}, "ground_state": {"method": "r²SCAN+rVV10", "program": "dft", "energy_above_hull_meV_per_atom": 0, "magnetic_order": "ferrimagnetic", "kind_of_order_is_decided_in_this_method": false}, "notes_on_the_results": {"notes": ["In this calculation it is an insulator, with a gap of 0.18 eV. That is judged on a k-mesh, between whose points so narrow a gap may close. The moment on S (0.14 μB) counts as induced, and not as a spin. Induced moments are by Hirshfeld's partitioning.", "All of one atom's couplings add up to: Co +249, Cr +247 meV. In such a sum each counts as positive where it favours this order. The model fades them out between 7 and 14 Å, and each sum is of the faded ones, though the chief couplings are given whole. In the model, parallel spins lie 276 meV per spin above this order, with the structure held.", "This order isn't quite stable in the model, but cooling it in UppASD finds nothing that is lower by a thousandth of its energy.", "In a classical Monte Carlo (UppASD) it orders at 67 K, against 960 K in mean field. Its couplings of over a twentieth of the strongest join the spins only into chains. The Monte Carlo's figure then rests on what little holds the order together, and on the shape of the sample that was simulated, so it isn't given as a value. Whether and where the real crystal orders would also depend on quantum fluctuations and on the anisotropy, which is left out. In a ferrimagnet the Curie–Weiss temperature describes only the susceptibility far above the transition, and says little about the transition itself.", "The magnons are from linear spin-wave theory without anisotropy, and some spins twist almost freely, at least in one direction, so no stiffness is given for the long waves. The highest magnons lie above this calculation's gap of about 0.18 eV, though the theory assumes that they lie far below the electrons' own excitations. So their bandwidth may be far too high.", "The response is on a k-mesh of 96 points, with a smearing of 0.05 eV. The DFT code warned that this smearing is too wide for a gap on that mesh, so the couplings may be far from those at 0 K.", "With the same couplings, quantum spins that all had one S would have mean-field and Curie–Weiss temperatures (S + 1)/S times as large as these classical ones. But the model's moments differ in size, and if the real spins do too, no such factor holds.", "For Cr, Mn, Fe and Ni, r²SCAN's couplings are usually too strong (judging by Alaei et al., arXiv:2504.15764). Classical spins order too low, which partly hides that in the temperature.", "The remaining notes are on the crystal's structure and ground state.", "The magnetic order is undecided, since the lowest states are too close to rank with confidence."]}, "run_times": {"this_property": ["r²SCAN single point (16 atoms, 40 k-points, spin-polarised, light settings): 48 s on 4 vCPUs (Intel Xeon).", "r²SCAN single point with exchange couplings (16 atoms, 96 k-points, spin-polarised): 7.2 min on 16 vCPUs (Intel Xeon).", "UppASD, classical Heisenberg Monte Carlo temperature scan with the model's ground state and spin waves (4 spins and 200 couplings per cell, supercells of some thousands of spins): 3.0 min on 2 vCPUs (AMD EPYC).", "Together these used 2.1 vCPU-hours."]}}